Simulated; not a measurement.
{"formula": "KNa3Cd4F12", "space_group": "Im-3", "property": "refractive index and optical absorption", "method": {"name": "r²SCAN by independent particles, moved to HSE06's gap, without excitons, local fields, phonons or spin–orbit coupling", "program": "dft", "known_error": "In our tests on 54 crystals with direct gaps over 1.2 eV, it missed the refractive index measured below the gap by 3% on average, while Abbe numbers were about a quarter too high, and absorption near the edge was often only half the measured."}, "notes": ["The onsets rest on HSE06's gap, which is too narrow in such halides, and leave out excitons, which lower a real edge and so take back part of that error. In our tests on five, that gap lay from 1.5 eV under the measured edge of absorption to 0.3 above it.", "The remaining notes are on the crystal's structure and ground state.", "The gap of a halide in r²SCAN is typically 25 to 35% too narrow, by our tests."], "values": {"refractive_index_at_long_wavelengths": 1.46, "electronic_permittivity": 2.15, "refractive_index_at_589_nm": 1.47, "abbe_number": 68, "onset_of_direct_absorption_at_1_per_μm_eV": 6.74, "onset_above_band_gap_eV": 1.38, "onset_of_direct_absorption_at_10_per_μm_eV": 7.07, "direct_absorption_at_589_nm_per_μm": 0, "efficiency_of_an_ideal_solar_cell_0.5_μm_thick_by_direct_absorption_percent": 0.0}, "structure": {"cell": {"a": 8.39}, "sites": [["K", "2a", 0, 0, 0], ["Na", "6b", 0, 0.5, 0.5], ["Cd", "8c", 0.25, 0.25, 0.25], ["F", "24g", 0, 0.1821, 0.3042]], "relaxed_in": "r²SCAN", "starting_structure": "a calculated one from the Alexandria database"}, "ground_state": {"method": "r²SCAN", "program": "dft", "energy_above_hull_meV_per_atom": 28, "magnetic_order": "none"}, "notes_on_the_results": {"notes": ["Every transition is moved up by 1.33 eV, which makes the least direct gap 5.40 eV, as in HSE06. The band gap in HSE06 is 5.36 eV, and without phonons nothing is absorbed between the two.", "The transition across r²SCAN's least direct gap, at Γ, is forbidden or nearly so: its Kane energy 2|p|²/m is under 0.01 eV. The first transition at that point whose mean Kane energy is 1 eV or more lies 1.36 eV higher.", "Direct absorption that is under 1 per μm, but can still matter in a thick piece, begins at the least direct gap of 5.40 eV.", "Up to 12 eV, the mean ε₂, smoothed by 0.1 eV, has peaks of 1.3 at 8.8 eV and 1.1 at 11.2 eV."]}, "run_times": {"this_property": ["HSE06 single point with band energies (20 atoms, 3×3×3 k-mesh, bands at 2 k-points): 25 s on 16 vCPUs (Intel Xeon).", "r²SCAN single point with independent-particle optics (20 atoms, 4×4×4 k-mesh, 163 bands, k·p interpolation between the k-points): 77 s on 4 vCPUs (Intel Xeon).", "r²SCAN single point with independent-particle optics (20 atoms, 4×4×4 k-mesh, 1 k-point for the optics, 36 empty bands): 12 s on 4 vCPUs (Intel Xeon).", "Together these used 13 vCPU-minutes."]}}